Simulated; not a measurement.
{"material": "amorphous Ge₃₇Sb₂₅S₃₈", "family": "selector and phase-change alloys", "design": {"base": "Ge", "second": "Sb", "second_percent": 25, "third": "S", "third_percent": 38, "fourth": null, "fourth_percent": 0}, "nominal_atomic_percent": {"Ge": 37.0, "S": 38.0, "Sb": 25.0}, "method": "One cell of this glass, which learned potentials quenched from the melt and DFT then relaxed. One cell's values scatter about the glass's. The melts were cooled under a load, which was chosen to bring six trial glasses near their measured densities. So fast a quench leaves more disorder than a real glass has, and the composition may really crystallise or unmix. VASP then calculated the cells in r²SCAN+rVV10 at one k-point, without spin. A cell counts as relaxed if no force is over 0.15 eV/Å. A learned potential proposes how the ions follow a strain or a field, and directions in which it slides are pinned. That can leave one cell's modulus a fifth too high. The moduli are Voigt's averages, an upper bound. Neighbours are counted within 0.4 Å of the sum of their covalent radii but not across four-membered rings, and their means are over the atoms. The mean bond length averages each kind of bond's median. The formation energy is from the elements' crystals and molecules, whose runs had their own cutoff and k-meshes, with no correction. The electrons' responses are plain r²SCAN's. The spectrum is of independent electrons on a finer mesh, with the empty bands raised by HSE06's shift. Tauc's line is fitted where α is 100,000 to 400,000 per cm. The index is at 1550 nm, from that spectrum alone. The index leaves out the defects' absorption, below the Tauc gap or under 0.25 eV in r²SCAN. A nearly gapless cell's index can be a fifth from the others'.", "check_against_measurements": {"summary": "Against measurements on chalcogenide films and glasses, this method's mean error, and its root-mean-square error in a change, were: density 3% low and 4% (32 cases, and 1 with no value); Young's modulus 14% low and 20% (32 cases); index 7% high and 11% (18 cases); dielectric constant κ 4% high and 24% (8 cases, and 2 with no value); Tauc gap 22% low and 29% (27 cases). Over amorphous materials of all sorts, they were 1% high and 2% for 50 bond lengths, and 1% high and 13% for 53 coordination numbers. Between like materials the Tauc gap did no better than predicting no change. There were too few cases to judge dielectric constant κ. No formation energy or thermal conductivity was compared.", "properties": {"density": {"bar": "met", "least_change_taken_as_resolved": "10%"}, "Young's modulus": {"bar": "missed, with an error in a change of 20%, against a bar of 13% and 44% for predicting no change", "least_change_taken_as_resolved": "22%"}, "refractive index": {"bar": "missed, with an error in a change of 11%, against a bar of 3.5% and 22% for predicting no change", "least_change_taken_as_resolved": "13%"}, "mean bond length": {"bar": "missed, with an error in a change of 2.7% among films, against a bar of 2% and 22% for predicting no change", "least_change_taken_as_resolved": "4%"}, "mean coordination number": {"bar": "missed, with an error in a change of 13% (15% among films), against a bar of 10% and 69% for predicting no change", "least_change_taken_as_resolved": "17%"}}, "failed": {"Tauc gap, between like materials": "an error in a change of 29%, against a bar of 9% and 24% for predicting no change"}}, "atoms_in_the_cell": {"Ge": 38, "S": 39, "Sb": 26}, "density_g_per_cm3": 4.445, "youngs_modulus_gpa": 39.013, "mean_coordination": 2.99, "mean_bond_length_angstrom": 2.492, "formation_energy_ev_per_atom": -0.091, "bulk_modulus_gpa": 26.406, "shear_modulus_gpa": 15.558, "failures": [], "structure_from_the_learned_potential": {"cubic_cell_side_angstrom": 13.935, "positions_angstrom": {"Ge": [[1.531, 8.103, 12.195], [0.738, 10.259, 9.651], [12.497, 7.933, 6.696], [10.849, 2.423, 2.279], [5.839, 3.607, 13.18], [9.732, 13.06, 3.074], [12.905, 4.157, 9.65], [12.949, 0.047, 4.347], [11.434, 3.736, 0.264], [9.183, 4.516, 11.247], [9.428, 6.999, 2.26], [7.114, 11.982, 10.698], [13.526, 1.744, 9.756], [0.415, 11.961, 4.072], [11.612, 8.985, 10.362], [7.507, 8.409, 1.32], [6.559, 11.874, 2.757], [2.19, 4.85, 8.043], [10.745, 6.088, 0.352], [7.114, 0.092, 13.606], [13.086, 7.309, 11.77], [2.958, 1.622, 3.14], [4.0, 11.145, 11.76], [0.776, 11.835, 0.488], [2.009, 9.67, 0.106], [9.321, 11.762, 11.837], [7.394, 13.084, 8.542], [4.969, 6.057, 1.709], [10.471, 10.088, 4.086], [1.621, 1.921, 6.442], [2.661, 4.049, 3.741], [12.582, 0.627, 2.041], [1.91, 1.531, 8.877], [9.66, 9.967, 7.247], [2.641, 6.103, 0.775], [10.005, 2.293, 8.059], [9.459, 6.894, 6.579], [5.374, 1.935, 2.28]], "S": [[1.86, 12.435, 2.393], [11.044, 7.836, 3.607], [10.899, 13.426, 5.043], [4.172, 10.169, 13.825], [4.543, 9.515, 7.35], [2.608, 0.428, 5.096], [4.123, 2.729, 0.435], [2.587, 9.25, 10.498], [7.72, 12.915, 4.312], [2.946, 3.763, 6.121], [8.488, 8.971, 5.645], [6.705, 5.349, 0.477], [9.726, 8.287, 8.717], [4.808, 4.78, 3.598], [10.57, 2.98, 12.245], [4.804, 11.045, 3.819], [11.724, 10.171, 6.265], [13.548, 10.758, 11.58], [5.617, 13.419, 1.308], [13.93, 5.02, 7.757], [5.99, 10.052, 10.905], [7.561, 2.242, 13.703], [5.837, 13.44, 11.869], [13.747, 5.141, 11.446], [13.463, 8.454, 8.872], [3.361, 6.649, 8.484], [9.622, 6.491, 12.347], [12.586, 7.376, 0.087], [9.455, 9.624, 12.543], [12.772, 10.713, 2.921], [8.991, 1.247, 2.37], [3.151, 6.597, 12.539], [2.859, 3.452, 9.621], [9.181, 13.203, 13.567], [5.787, 7.945, 2.641], [8.542, 5.32, 3.446], [2.344, 8.276, 1.896], [9.333, 12.077, 7.86], [8.035, 10.587, 1.667]], "Sb": [[0.206, 4.229, 0.518], [0.131, 4.921, 3.372], [1.078, 7.92, 5.603], [10.542, 4.194, 4.445], [6.455, 4.805, 10.786], [6.489, 3.7, 6.689], [1.619, 13.821, 12.826], [7.387, 8.235, 12.492], [12.032, 12.126, 0.966], [8.804, 2.233, 5.731], [2.055, 10.62, 5.693], [5.29, 13.648, 6.889], [0.995, 1.516, 1.235], [6.049, 2.417, 9.247], [0.993, 12.184, 7.869], [10.43, 4.792, 8.865], [13.081, 2.288, 5.713], [0.015, 7.818, 2.94], [3.408, 13.245, 9.106], [11.731, 12.175, 10.489], [4.774, 7.199, 6.496], [7.152, 6.187, 7.888], [12.068, 0.653, 7.869], [6.038, 10.981, 5.987], [8.519, 1.161, 9.889], [12.843, 0.591, 12.063]]}}, "structure_relaxed_by_dft": {"cubic_cell_side_angstrom": 13.892, "positions_angstrom": {"Ge": [[1.409, 8.079, 12.185], [0.529, 10.304, 9.642], [12.505, 7.946, 6.814], [10.829, 2.39, 2.317], [5.675, 3.559, 12.821], [9.791, 12.957, 3.039], [13.078, 4.026, 9.805], [12.974, 0.014, 4.362], [11.496, 3.678, 0.356], [8.788, 4.365, 11.202], [9.432, 6.83, 2.326], [6.846, 12.066, 10.614], [13.531, 1.576, 9.732], [0.464, 11.878, 4.025], [10.968, 9.062, 10.583], [7.6, 8.363, 1.481], [6.587, 11.82, 2.718], [2.233, 4.822, 8.073], [10.621, 5.994, 0.291], [7.111, 0.212, 13.503], [13.005, 6.981, 11.668], [3.099, 1.64, 3.143], [3.799, 11.174, 11.715], [0.908, 11.944, 0.47], [1.973, 9.688, 0.103], [9.037, 11.711, 11.697], [7.283, 13.271, 8.545], [5.023, 6.128, 1.712], [10.304, 9.898, 4.045], [1.659, 1.911, 6.466], [2.725, 4.072, 3.736], [12.61, 0.648, 2.05], [1.968, 1.464, 8.893], [9.453, 9.898, 7.141], [2.713, 6.157, 0.794], [10.056, 2.339, 8.095], [10.065, 6.601, 7.106], [5.568, 1.947, 2.229]], "S": [[1.998, 12.369, 2.414], [11.015, 7.64, 3.731], [10.924, 13.298, 5.045], [4.15, 10.094, 13.74], [4.623, 9.501, 7.328], [2.591, 0.44, 5.062], [4.187, 2.745, 0.516], [2.384, 9.288, 10.468], [7.761, 12.804, 4.296], [3.006, 3.753, 6.152], [8.315, 9.044, 5.461], [6.687, 5.407, 0.309], [9.408, 8.352, 8.78], [4.859, 4.872, 3.618], [11.363, 2.564, 12.307], [4.893, 10.954, 3.851], [11.55, 10.088, 6.23], [13.323, 11.104, 11.428], [5.654, 13.4, 1.298], [0.038, 4.97, 7.82], [5.699, 10.187, 10.736], [7.522, 2.369, 13.704], [5.737, 13.676, 11.795], [0.307, 4.937, 11.484], [13.152, 8.545, 8.965], [3.385, 6.646, 8.466], [9.426, 6.495, 12.255], [12.5, 7.224, 0.13], [9.185, 9.598, 12.406], [12.781, 10.68, 2.881], [8.979, 1.197, 2.393], [3.208, 6.734, 12.523], [2.903, 3.406, 9.648], [9.124, 13.167, 13.423], [5.869, 7.928, 2.787], [8.488, 5.09, 3.394], [2.33, 8.321, 1.948], [9.161, 12.047, 7.802], [7.953, 10.598, 1.42]], "Sb": [[0.209, 4.411, 0.666], [0.159, 4.939, 3.533], [1.16, 7.885, 5.702], [10.511, 4.104, 4.493], [6.551, 5.377, 9.969], [6.454, 3.392, 6.398], [1.705, 0.195, 12.904], [7.207, 7.712, 12.77], [12.13, 12.127, 0.919], [8.89, 2.064, 5.739], [2.133, 10.588, 5.666], [5.23, 13.758, 6.834], [1.044, 1.692, 1.328], [6.08, 2.628, 9.18], [0.971, 12.123, 7.775], [10.573, 4.75, 9.165], [13.058, 2.264, 5.749], [0.028, 7.815, 3.026], [3.433, 13.113, 8.999], [11.162, 11.799, 9.984], [4.499, 7.266, 6.314], [7.168, 6.078, 7.206], [12.033, 0.566, 7.847], [6.151, 11.038, 6.01], [8.518, 1.316, 9.975], [12.757, 0.439, 12.065]]}}, "run_times": ["melt and quench on a learned NEP in LAMMPS, and an anneal on PET-MAD-S 1.6, 6 runs (97 to 103 atoms): 1,121 to 1,235 s each on 4 vCPUs (AMD EPYC).", "r²SCAN+rVV10 relaxation in VASP, 6 runs (97 to 103 atoms): 588 to 1,384 s each on 16 vCPUs (AMD EPYC, Intel Xeon).", "r²SCAN response to a field in VASP, 4 runs (97 to 103 atoms): 2,243 to 3,527 s each on 16 vCPUs (AMD EPYC).", "r²SCAN+rVV10 force constants in VASP, 4 runs (97 to 103 atoms): 577 to 701 s each on 16 vCPUs (AMD EPYC).", "r²SCAN+rVV10 elastic constants in VASP, 6 runs (97 to 103 atoms): 634 to 1,469 s each on 16 vCPUs (AMD EPYC, Intel Xeon).", "HSE06 levels in VASP, 4 runs (97 to 103 atoms): 143 to 209 s each on 16 vCPUs (AMD EPYC).", "r²SCAN optical spectrum in VASP, 4 runs (97 to 103 atoms): 408 to 623 s each on 16 vCPUs (AMD EPYC)."]}